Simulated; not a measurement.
{"formula": "CaCr2P2", "space_group": "I4/mmm", "property": "optical response and colour of a metal", "method": {"name": "r²SCAN", "program": "dft", "known_error": "In our tests on 21 metals, its reflectance near 633 nm missed the measured one by 4 percentage points in the median, but by 19 to 28 in copper, TiN and AuAl₂, and in an earlier test by 38 in VN."}, "notes": ["The spectrum is that of independent particles, without local fields or spin–orbit coupling. The free electrons' damping isn't calculated, but taken as 0.1 eV. The transitions between bands are smeared by 0.1 eV, and their lifetimes, which would smooth peaks and dips, are left out.", "A reflectance is a flat surface's at normal incidence, and the colour is that of its mirror reflection in daylight. They and ε are means over polarisations. The film is free-standing and has that mean ε, and the sunlight is AM1.5G. The sphere is far smaller than the wavelength, and a value for a range is a mean over photon energy.", "These are the figures of the magnetic order that is given, and can change much with that order. The plasma energy and colour can be far off if the moments are false.", "The lowest plasmon is taken as the first energy at which ε₁ rises through zero with an ε₂ under 2, or under 5 if that zero is sharp. The strongest peak of energy loss can lie far higher. Over 8 eV ε₁ often grazes zero, so the plasmon can be many eV wide, and another zero could have counted. Its energy hasn't been tested against measurement.", "The remaining notes are on the crystal's structure and ground state.", "r²SCAN can give a metal moments that are too large, or that the real one lacks, and can choose the wrong order.", "r²SCAN's large moments on Cr made several metals' volumes over 5% too large in our tests."], "structure": {"cell": {"a": 3.897, "c": 11.399}, "sites": [["Ca", "2a", 0, 0, 0], ["Cr", "4d", 0, 0.5, 0.25], ["P", "4e", 0, 0, 0.3692]], "relaxed_in": "r²SCAN", "starting_structure": "a calculated one, made by putting other elements into a structure from the Materials Project or the Crystallography Open Database and relaxing it with the learned potential PET-OMat"}, "values": {"unscreened_plasma_energy_of_free_electrons_eV": 3.36, "least_unscreened_plasma_energy_over_polarisations_eV": 1.96, "polarisation_of_plasmon_and_onset": "across c", "lowest_plasmon_eV": 18.08, "interband_onset_eV": null, "reflectance_percent": {"450 nm": 35, "550 nm": 41, "633 nm": 40, "650 nm": 40}, "permittivity_at_633_nm": {"ε1": 4.6, "ε2": 12}, "interband_ε2": {"0.5 eV": 29, "0.75 eV": 16, "1 eV": 11, "1.25 eV": 13, "1.5 eV": 14, "2 eV": 12, "3 eV": 9.7, "5 eV": 11}, "colour_CIELAB": {"L*": 69, "a*": -2, "b*": 4, "C*": 5}, "sunlight_absorbed_by_an_opaque_piece_percent": 55, "daylight_through_a_10_nm_film_percent": 36, "width_of_hyperbolic_range_eV": 0.0, "absorption_of_a_small_sphere_in_water_um2_per_um3": {"400 to 700 nm": 17, "700 to 1350 nm": 8.7}, "mean_interband_ε2_from_800_to_2500_nm": 16}, "ground_state": {"method": "r²SCAN", "program": "dft", "energy_above_hull_meV_per_atom": 0, "magnetic_order": "antiferromagnetic"}, "notes_on_the_results": {"notes": ["The free electrons' plasma energy is 3.36 eV (3.9 across c and 2.0 along c). The plasmon is given for light polarised across c, where the crystal conducts best. That polarisation's ε₁ first rises through zero at 1.13 eV, but with an ε₂ of 9.0 that is too damped to count as a plasmon. The lowest zero that is sharp, or has little loss, is the plasmon at 18.08 eV.", "Up to 8 eV, the mean ε₂ of the transitions between bands has local peaks of 16 at 1.4 eV and 11 at 5.0 eV. For light polarised across c, the ε₂ of the transitions between bands is already over 1 at 0.3 eV, the lowest energy that is looked at, so no onset is given. A clear window, in which it stays under 1 just above the plasmon, is looked for only where the plasmon lies under 5 eV.", "At 633 nm, by axis, ε is 3.6 + 9.4i across c and 6.6 + 18i along c. Depending on the polarisation, it reflects 36% across c and 47% along c, a contrast of 11 points.", "Between 0.5 and 5 eV, a small sphere of it in water absorbs with its most prominent peak at 4.56 eV, where its cross-section for each volume is 37 μm² per μm³ and ε is 2.2 + 6.3i for the polarisation that absorbs most. The sphere's plasmon needs ε₁ near −3.5 and a small ε₂.", "From 0.41 eV to 1.12 eV, ε₁ is negative for one polarisation and positive for another, and that is the widest of several such stretches. But to count as hyperbolic it has to be larger in size than ε₂ in both, and no such range is 0.05 eV wide. Within that stretch it comes nearest at 0.91 eV, where ε is −10 + 14i across c and 11 + 14i along c."]}, "run_times": {"this_property": ["r²SCAN single point with independent-particle optics (10 atoms, 784 k-points, 82 empty bands, spin-polarised): 19 min on 16 vCPUs (AMD EPYC)."]}}